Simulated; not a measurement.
{"formula": "Ba2ZnGa3Sn4", "space_group": "P-4m2", "property": "Mössbauer parameters", "of": {"nucleus": "119Sn"}, "method": {"name": "r²SCAN", "program": "dft", "known_error": "In our tests its isomer shifts missed 27 measured ones by 0.12 mm/s on average, and its splittings were typically a quarter off, and too large for tin(II)."}, "notes": ["The parameters are for atoms at rest. Velocities are for the γ ray of 23.87 keV. The splitting has the sign of eQVzz, for the excited level's tabulated quadrupole moment Q of −132 mb (Stone, IAEA, INDC(NDS)-0833, 2021). A site's number counts its element's sites in the structure's order.", "The isomer shift is against CaSnO₃ or SnO₂, from the density at the nucleus by a straight line that is fitted to the measured shifts of 27 sites. How well it ranks similar crystals hasn't been tested.", "Spin–orbit coupling is left out, which can move the gradients at and beside Sn. In our tests it moved some heavy elements' by next to nothing, and Bi's in Bi₂Se₃ by over half.", "The remaining notes are on the crystal's structure and ground state.", "r²SCAN puts grey tin, the reference for Sn, about 0.1 eV per atom too far below white tin, the metal (against the real difference in Mehl et al., arXiv:2010.07168). So a metal's formation energy can be about 0.1 eV too high for each Sn atom, as our fit to measured intermetallics also finds, with a wide scatter. That changes its energy above the hull only where elemental Sn is a competing phase."], "values": {"sites": {"Sn1": {"isomer_shift_mm_per_s": 2.4, "quadrupole_splitting_mm_per_s": 1.4, "Vzz_1e21_V_per_m2": -16.9, "asymmetry": 0, "Vzz_axis": "along c"}, "Sn2": {"isomer_shift_mm_per_s": 2.4, "quadrupole_splitting_mm_per_s": 1.42, "Vzz_1e21_V_per_m2": -17.2, "asymmetry": 0, "Vzz_axis": "along c"}, "Sn3": {"isomer_shift_mm_per_s": 1.89, "quadrupole_splitting_mm_per_s": 0.55, "Vzz_1e21_V_per_m2": -6.41, "asymmetry": 0.43, "Vzz_axis": "at right angles to c"}}, "mean_isomer_shift_mm_per_s": 2.14}, "structure": {"cell": {"a": 5.027, "c": 10.639}, "sites": [["Ba", "2g", 0, 0.5, 0.2412], ["Zn", "1a", 0, 0, 0], ["Ga", "1b", 0.5, 0.5, 0], ["Ga", "2g", 0, 0.5, 0.6228], ["Sn", "1c", 0.5, 0.5, 0.5], ["Sn", "1d", 0, 0, 0.5], ["Sn", "2g", 0, 0.5, 0.8775]], "relaxed_in": "r²SCAN", "starting_structure": "a calculated one from the Alexandria database"}, "ground_state": {"method": "r²SCAN", "program": "dft", "energy_above_hull_meV_per_atom": 29, "magnetic_order": "none"}, "notes_on_the_results": {"notes": ["By Löwdin's projections, Sn1's valence shell holds 1.39 s and 2.51 p electrons, of which the p orbital along the axis of Vzz holds 0.99 electrons, and the two across it 0.76 each on average; Sn2's valence shell holds 1.40 s and 2.51 p electrons, of which the p orbital along the axis of Vzz holds 0.99 electrons, and the two across it 0.76 each on average; Sn3's valence shell holds 1.33 s and 3.02 p electrons, of which the p orbital along the axis of Vzz holds 1.20 electrons, and the two across it 0.91 each on average. These counts move charge from anions to cations, so they compare only between sites with like neighbours, and to about 0.03 electron. In our tests such counts followed large changes of a gradient, but not always those of about 10%. In a few test crystals an s electron was worth about +3.6 mm/s of shift, and a p electron −0.4."]}, "run_times": {"this_property": ["r²SCAN single point with electric field gradients (10 atoms, 1,440 k-points): 23 s on 16 vCPUs (AMD EPYC).", "r²SCAN single point with electric field gradients (10 atoms, 648 k-points): 68 s on 4 vCPUs (AMD EPYC).", "r²SCAN single point (10 atoms, 384 k-points): 48 s on 4 vCPUs (AMD EPYC).", "Together these used 14 vCPU-minutes."]}}